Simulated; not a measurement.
{"formula": "BaZnP2O7", "space_group": "P-1", "property": "point defect", "of": {"defect": "La on Ba's site"}, "method": {"name": "r²SCAN supercell at one k-point, searched from several starting structures in PBEsol, corrected for its size, and set against HSE06's band edges", "program": "VASP 6.6.1, with our DFT code for the band edges and the permittivity, and pydefect 0.10.1 for the correction"}, "notes": ["Charges from +1 to −1 were calculated, in a supercell of 88 atoms whose images lie 10.3 Å apart. There, at one mean-value k-point, away from Γ, VASP relaxed ten defect structures with PBEsol, and then, with r²SCAN, the best at each charge that the defect held. A relaxation stops, often at its first step in the second functional, once it is predicted to gain under 4 meV more in the first or 8 meV in the second, and that gain is counted. One that runs out of steps may have up to 50 meV left. The size correction (after Kumagai and Oba) uses a static permittivity of 7.0 to 10.5 by axis.", "Only the nearest neighbours are listed, so longer bonds may be left out.", "The remaining notes are on the crystal's structure and ground state.", "The gap in r²SCAN is typically 20 to 30% too narrow, by our tests."], "caution": "Some of these results are doubtful; see the notes after them.", "structure": {"cell": {"a": 5.311, "b": 7.357, "c": 7.595, "alpha": 102.57, "beta": 92.5, "gamma": 94.11}, "sites": [["Ba", "2i", 0.2018, 0.2765, 0.4317], ["Zn", "2i", 0.2007, 0.1119, 0.8946], ["P", "2i", 0.2972, 0.7689, 0.2855], ["P", "2i", 0.2949, 0.6887, 0.8998], ["O", "2i", 0.0677, 0.8857, 0.2974], ["O", "2i", 0.1112, 0.8447, 0.9061], ["O", "2i", 0.2153, 0.5218, 0.7534], ["O", "2i", 0.2702, 0.6275, 0.0901], ["O", "2i", 0.2951, 0.6521, 0.426], ["O", "2i", 0.4315, 0.2311, 0.1031], ["O", "2i", 0.4559, 0.1087, 0.7033]], "relaxed_in": "r²SCAN", "starting_structure": "a measured one from the Crystallography Open Database"}, "values": {"stable_charges": null, "transition_levels": null}, "ground_state": {"method": "r²SCAN", "program": "our DFT code", "energy_above_hull_meV_per_atom": 0, "magnetic_order": "none"}, "notes_on_the_results": {"notes": ["The band edges are HSE06's, by our DFT code, 6.5 eV apart. Aligned by the mean electrostatic potential, HSE06's valence-band top lies 0.87 eV below r²SCAN's, and its conduction-band bottom 0.40 eV above r²SCAN's, whose gap is 5.24 eV with the supercell's settings. Unless it is said below, a deep level stays put while those edges move, so its depth changes by that edge's shift.", "The defect's levels aren't settled, since at a charge of −1 the whole cell rearranged. Started from the same rearrangement, the perfect supercell gains nothing that matters in PBEsol, so the rearrangement is the defect's own, and reaches too far for this cell.", "The study goes on without counting those runs of the defect, so none of the numbers below is settled. That leaves no calculated state at a charge of −1, though one there may be stable. It may lie far lower, so any formation energy below may be far too high, and any charge beyond those that were calculated is a guess. As the Fermi level rises through the gap, the defect's charge goes from +1 to 0. (+1/0) lies 4.18 eV above the valence-band top and 2.33 eV below the conduction-band bottom: its electron traps itself on a single La (one with 10 O neighbours). That comes from the closed shell's own orbital, counted from the band edge, which avoids the self-interaction that spreads such a carrier. This level moves with that edge, so HSE06's shift is no part of its depth.", "At a charge of +1, it has 10 O at 2.47 to 3.34 Å, where Ba had 10 O at 2.70 to 3.19 Å. At a charge of 0 the defect has the trapped electron. 100% of its orbital is on one La. The La's 10 bonds to O, of 2.47 to 3.34 Å, change by between −0.05 and +0.23 Å.", "Formation energy, not settled: 0.34 eV with the Fermi level in mid-gap (−2.92 eV at the valence-band top and 1.27 eV at the conduction-band bottom), under the conditions of growth that favour the defect most, with chemical potentials, counted from the elements at 0 K, of −6.65 eV for La and −5.32 eV for Ba, in equilibrium with solid BaZn₂(PO₄)₂ from the Materials Project, solid Zn₂P₂O₇ from the Materials Project, solid ZnP₂ from the Materials Project and solid LaPO₄ from the Materials Project. Where the energy is below zero, the defect would form until it had moved the Fermi level.", "At a charge of 0 the defect can capture a hole from the valence-band top, which frees 4.18 eV. Its luminescence isn't settled, since its levels aren't, so these numbers are only for information. The atoms then move, by 4.2 amu^½ Å in mass-weighted distance, and give 1.12 eV to phonons, so the emission peaks at 3.07 eV. Of that relaxation, 0.43 eV is the correction for the cell's size, mostly for the ions' polarisation beyond it. The motion and its forces are only those within the cell. By the forces that set off that motion, the phonons' mean energy is 63 meV, and so the Huang–Rhys factor is 18. That makes the band 0.63 eV wide at half its height in the cold, and 0.68 eV at 300 K. The two states' parabolas cross 2.1 eV up, which is the classical barrier to capture without light. Any error in HSE06's gap passes into these energies.", "At a charge of −1 at least one starting structure didn't settle, or rearranged the whole cell, and is left out. Where La has a partly filled d or f shell, its levels are less sure, since r²SCAN misplaces such a shell.", "These further numbers aren't settled. A state at a charge of −1 isn't counted, since the whole cell rearranged. If it is counted, then by r²SCAN's own states, at +1, 0 and −1, without the trapped one, (+1/−1) lies 1.33 eV below the conduction-band bottom."], "on_the_method": {"known_error": "Twenty donors' levels were 0.15 eV from measured ones on average, but the seven deeper than 0.1 eV were 0.4 off and the worst 1.4; formation energies were 0.5 eV off for Schottky and Frenkel pairs, nearly all in halides, and a like calculation of neutral oxygen vacancies was 0.8 eV off."}}, "run_times": {"this_property": ["Our DFT code, r²SCAN single point (22 atoms, 36 k-points): 15 s on 4 vCPUs (AMD EPYC).", "Our DFT code, HSE06 single point with band energies (22 atoms, 24 k-points, bands at 1 k-point): 89 s on 16 vCPUs (AMD EPYC).", "Our DFT code, r²SCAN single point with band energies (22 atoms, 72 k-points, bands at 4 k-points): 10 s on 16 vCPUs (AMD EPYC).", "Our DFT code, r²SCAN DFPT Γ-point phonons, permittivity and Born charges with their ground state (22 atoms, 36 k-points, further k-points of its own for the field's response): 50 s on 16 vCPUs (AMD EPYC).", "pydefect, finite-size charge corrections, 14 runs: 2 to 3 s each on 4 vCPUs, summing to 32 s.", "Its runs, timed or not, include those on the perfect crystal, and any on an element, but not those behind its hull of competing phases."]}}